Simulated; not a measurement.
{"formula": "AuAl5Te8", "space_group": "P-42m", "property": "spin–orbit splittings at the band edges", "method": {"name": "r²SCAN with spin–orbit coupling", "program": "dft", "known_error": "In our tests on 11 semiconductors with no atom heavier than tellurium, r²SCAN's split-off energies were typically 5% under the measured ones (in Carrier and Wei, arXiv:cond-mat/0403409), while its gaps are usually too narrow, and its spin splittings have had only one test against measurement (Sakano et al., arXiv:1205.3005)."}, "notes": ["The bands, and so the gap, were made self-consistent with spin–orbit coupling, with no atom moved.", "The remaining notes are on the crystal's structure and ground state.", "Without spin–orbit coupling, a narrow gap in r²SCAN+rVV10 of a compound of Sb, Te, Hg or Tl can be too wide as well as too narrow."], "structure": {"cell": {"a": 5.936, "c": 12.207}, "sites": [["Au", "1a", 0, 0, 0], ["Al", "1b", 0.5, 0.5, 0.5], ["Al", "4m", 0, 0.5, 0.2493], ["Te", "4n", 0.2324, 0.2324, 0.3861], ["Te", "4n", 0.2703, 0.2703, 0.8759]], "relaxed_in": "r²SCAN+rVV10", "starting_structure": "a guess, made by putting other elements into a structure that a learned potential had relaxed, and scaling its cell"}, "values": {"r²SCAN_gap_without_the_coupling_eV": 1.18, "r²SCAN_gap_with_the_coupling_eV": 1.15, "valence_top_at": "A", "conduction_bottom_at": "Γ", "valence_spin_splitting_meV": 0, "valence_spin_splitting_coefficient_α_eV_Å": "under 0.05", "conduction_spin_splitting_meV": 0, "conduction_spin_splitting_coefficient_α_eV_Å": 0.2}, "ground_state": {"method": "r²SCAN+rVV10", "program": "dft", "energy_above_hull_meV_per_atom": 17, "magnetic_order": "none"}, "notes_on_the_results": {"notes": ["Without the coupling, neither edge is a threefold level that lies clear of the other bands, so no split-off energy is given.", "Spins at the valence edge: the band's two branches lie within 1 meV of each other. Near A they have no splitting that is linear in k, or one with a coefficient under 0.05 eV Å. The fit gives about 0.028, which is too small to be resolved here.", "Spins at the conduction edge: the band's two branches lie within 1 meV of each other. Near Γ they part by 2αk, with a linear coefficient α of 0.20 eV Å across [0 0 1] and next to nothing along it. The spins turn the opposite way to k as k goes round the point, in Dresselhaus's pattern. Their component along any one axis makes up at most 50% of their squared length, with each direction of k weighted by its splitting squared. Rashba's pattern makes up 0% of the spins' squared length, with the same weights."]}, "run_times": {"this_property": ["r²SCAN single point, 2 runs (14 atoms): 13 s (32 k-points) and 24 s (100 k-points) on 4 vCPUs (AMD EPYC).", "r²SCAN single point with band energies, 2 runs (14 atoms, 32 k-points): 17 s (bands at 9 k-points) and 26 s (bands at 25 k-points) on 4 vCPUs (AMD EPYC).", "r²SCAN+SOC single point with band energies (14 atoms, 32 k-points, with a search for the band edges over many further k-points): 91 s on 16 vCPUs (AMD EPYC).", "Together these used 30 vCPU-minutes."]}}